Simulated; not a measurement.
{"material": "Al3Nb", "space_group": "I4/mmm (139)", "method": "Plane-wave PAW DFT in our DFT code, on a perfect, fully ordered crystal, which may really be disordered, or stable only at another pressure or temperature. The main method, r²SCAN, relaxed it at 0 K within its space group, and searched its primitive cell for a lower electronic or magnetic state. Its Fermi surface is in r²SCAN, PBEsol, LAK (the meta-GGA of Lebeda, Aschebrock and Kümmel), HSE06 and r²SCAN with spin–orbit coupling, all from that structure and any moments, with no further search. Spin–orbit coupling is left out unless it's named. The interpolated bands were cut into sheets at a row of energies, for a thermal mean at 295 K, and Chambers's formula was summed over the electrons' semiclassical orbits on them, without magnetic breakdown. Except in any section on phonons, the scattering isn't calculated. Every state is assumed to have either the same mean free path λ or the same relaxation time, whose size then cancels from the weak-field Hall coefficient. In r²SCAN and PBEsol the sheets are the program's coarser ones, since the run with the usual ones failed. The Hall tensors for assumed scattering in r²SCAN and PBEsol, at 295 K, and any bands' parts of them, come instead from further runs, in which our own code summed the weak-field limit of Chambers's formula over the sheets' triangles, with no orbits. Those sheets were cut at the usual accuracy, though in PBEsol without the program's optional refinement.", "definitions": "The Hall tensor R is that of E = (R B) × J, and is negative for electrons. Its mean is a third of its trace. The Hall density is 1/|eR|, from that mean, and counts the carriers only for a single round pocket. ρλ is the resistivity times an equal path, and its mean is that of the mean conductivity. The Hall mobility is the size of the mean R over the mean resistivity, so in an anisotropic metal it mixes directions. It's left out where the anisotropy is extreme, or puts it above the mobility for every choice of axes. The ballistic conductance is per area of the named plane. x lies along a, y in the plane of a and b, and z at right angles to both.", "tests": "Our tests, as shares of a Hall tensor's largest component (or of 0.5e-10 m³/C, if that is more), for assumed scattering: in the main method, finer meshes and sheets moved about 4,000 metals' tensors at 0 K by a median 0.3%, about one in 100 by over 10%, and the worst by 56%. Our own sum over the triangles stands in for the orbits where the usual sheets failed, where ρλ differs over tenfold between directions, or where the tensors at 0 and 295 K lie very far apart. In PBEsol, VASP with BoltzTraP2 repeated 131 cells of up to 8 atoms within a median 2.5% for equal paths and 5% for equal times, though a tenth were over about 20% off, and the worst 73%. The finer settings moved the mean transverse magnetoresistance at 100 T nm by a median 0.3% of itself and up to 20%, where it's over 0.001%. HSE06's k-mesh is twice as coarse as the others', and neither it nor the phonons' meshes were tested.", "lab_check": "Our Hall coefficients missed their lab check, which was fixed beforehand for equal paths. In 15 nonmagnetic compounds at room temperature, two of them silicides and none an aluminide, the main method's differed from the measured ones by a median 59%, with one sign wrong, and 5 of 14 elements' signs were wrong too. For equal times the compounds' differed by 57%, with no sign wrong. With the phonons' own scattering they differed by 39%, with no sign wrong, in the 14 that gave a value. Most of the measurements are of films or were read off figures, and three doubtful ones were left out. Other studies of three of our worst misses, which we looked for only afterwards, differ from those used by up to tenfold and lie nearer to ours, so these figures may overstate our errors up to twofold.", "series": ["Crystals in I4/mmm with 1 Nb and 1+2 X in the primitive cell: Hall coefficients", "Crystals in I4/mmm with 1+2 Al and 1 X in the primitive cell: Hall coefficients"], "doubts": ["Some of these results are doubtful; see the notes after them."], "with_the_phonons'_scattering": {"method": "The linearised Boltzmann equation was solved at 295 K, at each functional's own 0 K lattice and without spin–orbit coupling, with harmonic phonons and their couplings from density-functional perturbation theory. It leaves out thermal expansion, anharmonicity, defects and all other scattering. The mean free path is ρλ over the resistivity, averaged over three axes.", "by_method": {"r²SCAN": {"Hall_coefficient_1e-10_m3_C": {"field along a": -59.5, "field along c": 110.0, "mean": -2.99}, "resistivity_uohm_cm": {"along a": 24.3, "along c": 21.2, "mean": 23.2}, "mean_free_path_nm": 33.9, "cell_lengths_A": [3.835, 3.835, 8.579]}, "PBEsol": {"Hall_coefficient_1e-10_m3_C": {"field along a": -41.8, "field along c": 106.0, "mean": 7.5}, "resistivity_uohm_cm": {"along a": 23.5, "along c": 19.4, "mean": 22.0}, "mean_free_path_nm": 32.4, "cell_lengths_A": [3.823, 3.823, 8.568]}, "RPBE": {"Hall_coefficient_1e-10_m3_C": {"field along a": -47.9, "field along c": 114.0, "mean": 6.2}, "resistivity_uohm_cm": {"along a": 27.6, "along c": 22.5, "mean": 25.7}, "mean_free_path_nm": 28.7, "cell_lengths_A": [3.876, 3.876, 8.683]}}, "the_resistivity's_lab_check": "This method missed its lab check. At room temperature the main method differed from the measured phonon-limited resistivities of 10 compounds by a factor of 1.6 on average (7 too low). Studies of one compound can differ by 70%. It differed from 16 less certain values, most of which include defects' resistance, by a factor of 1.9 on average (15 too low).", "notes_on_the_results": {"doubts": ["With the phonons' scattering, the methods disagree on the mean Hall coefficient's sign."]}}, "Hall_coefficient_at_295_K_for_assumed_scattering_1e-10_m3_C": {"r²SCAN": {"equal_mean_free_paths": {"field along a": -6.88, "field along c": 82.3, "mean": 22.9}, "equal_relaxation_times": {"field along a": -68.1, "field along c": 44.2, "mean": -30.7}}, "PBEsol": {"equal_mean_free_paths": {"field along a": -10.2, "field along c": 69.4, "mean": 16.4}, "equal_relaxation_times": {"field along a": -53.9, "field along c": 49.6, "mean": -19.4}}, "LAK": {"equal_mean_free_paths": {"field along a": -1.3, "field along c": 91.5, "mean": 29.6}, "equal_relaxation_times": {"field along a": -78.2, "field along c": 30.3, "mean": -42.1}}, "HSE06": {"equal_mean_free_paths": {"field along a": -22.3, "field along c": 97.9, "mean": 17.8}, "equal_relaxation_times": {"field along a": -86.3, "field along c": 51.9, "mean": -40.2}}, "r²SCAN with spin–orbit coupling": {"equal_mean_free_paths": {"field along a": -6.17, "field along c": 84.6, "mean": 24.1}, "equal_relaxation_times": {"field along a": -67.5, "field along c": 57.8, "mean": -25.8}}}, "its_mean_for_equal_paths": {"sign": "All 5 methods with a value have it positive, though they share that assumption.", "range_across_methods_1e-10_m3_C": 13.2, "as_percent_of_their_mean_size": 60.0, "equal_times_give_the_opposite_sign_in": ["r²SCAN", "PBEsol", "LAK", "HSE06", "r²SCAN with spin–orbit coupling"]}, "by_band_in_r²SCAN_for_equal_paths": {"about": "The bands near the Fermi level, upwards in energy, but for those with next to no part. Two that a screw axis sticks together on a face of the zone count as one.", "bands": [{"percent_of_the_conductivity": 55.7, "part_of_the_mean_Hall_coefficient_1e-10_m3_C": 49.4}, {"percent_of_the_conductivity": 44.3, "part_of_the_mean_Hall_coefficient_1e-10_m3_C": -26.5}]}, "magnetoresistance": {"about": "The rise of the resistivity in a field, in % and to no finer than 0.001, for equal paths. It depends only on the field times the path. A mean is over fields and currents along x, y and z. These values have no lab check.", "transverse_mean": {"r²SCAN": {"100 T nm": 2.3, "1000 T nm": 80.0}, "PBEsol": {"100 T nm": 2.2, "1000 T nm": 71.0}, "LAK": {"100 T nm": 2.8, "1000 T nm": 94.0}, "HSE06": {"100 T nm": 1.7, "1000 T nm": 73.0}, "r²SCAN with spin–orbit coupling": {"100 T nm": 2.1, "1000 T nm": 82.0}}, "longitudinal_mean": {"r²SCAN": {"100 T nm": 0.39, "1000 T nm": 5.9}, "PBEsol": {"100 T nm": 0.4, "1000 T nm": 5.8}, "LAK": {"100 T nm": 0.58, "1000 T nm": 7.9}, "HSE06": {"100 T nm": 0.23, "1000 T nm": 4.5}, "r²SCAN with spin–orbit coupling": {"100 T nm": 0.32, "1000 T nm": 5.6}}, "in_r²SCAN_at_100_T_nm": {"field along x": {"current along x": 0.45, "current along y": 1.7, "current along z": 3.5}, "field along y": {"current along x": 1.7, "current along y": 0.45, "current along z": 3.5}, "field along z": {"current along x": 1.6, "current along y": 1.6, "current along z": 0.28}}}, "Fermi_surface": {"r²SCAN": {"rho_lambda_1e-16_ohm_m2": {"along a": 87.6, "along c": 62.9, "mean": 77.4}, "mean_speed_1e5_m_s": 4.23, "ballistic_conductance_1e15_S_m2": {"(001)": 0.101, "(100)": 0.0874, "(110)": 0.0857, "(101)": 0.0948, "(111)": 0.0911}}, "PBEsol": {"rho_lambda_1e-16_ohm_m2": {"along a": 80.1, "along c": 57.0, "mean": 70.6}, "mean_speed_1e5_m_s": 4.11, "ballistic_conductance_1e15_S_m2": {"(001)": 0.111, "(100)": 0.0954, "(110)": 0.0935, "(101)": 0.104, "(111)": 0.0997}}, "LAK": {"rho_lambda_1e-16_ohm_m2": {"along a": 94.5, "along c": 60.4, "mean": 79.6}, "mean_speed_1e5_m_s": 4.01, "ballistic_conductance_1e15_S_m2": {"(001)": 0.105, "(100)": 0.0829, "(110)": 0.0807, "(101)": 0.0912, "(111)": 0.0867}}, "HSE06": {"rho_lambda_1e-16_ohm_m2": {"along a": 96.8, "along c": 92.1, "mean": 95.2}, "mean_speed_1e5_m_s": 5.29, "ballistic_conductance_1e15_S_m2": {"(001)": 0.072, "(100)": 0.0758, "(110)": 0.0751, "(101)": 0.0794, "(111)": 0.0779}}, "r²SCAN with spin–orbit coupling": {"rho_lambda_1e-16_ohm_m2": {"along a": 90.0, "along c": 70.0, "mean": 82.2}, "mean_speed_1e5_m_s": 3.88, "ballistic_conductance_1e15_S_m2": {"(001)": 0.0919, "(100)": 0.0845, "(110)": 0.0824, "(101)": 0.0902, "(111)": 0.0868}}}, "at_0_K": {"Hall_coefficient_1e-10_m3_C": {"r²SCAN": {"equal_mean_free_paths": {"field along a": 11.9, "field along c": 80.9, "mean": 34.9}, "equal_relaxation_times": {"field along a": -71.3, "field along c": 48.9, "mean": -31.2}}, "PBEsol": {"equal_mean_free_paths": {"field along a": 6.77, "field along c": 69.5, "mean": 27.7}, "equal_relaxation_times": {"field along a": -57.5, "field along c": 52.3, "mean": -20.9}}, "LAK": {"equal_mean_free_paths": {"field along a": 18.0, "field along c": 90.4, "mean": 42.1}, "equal_relaxation_times": {"field along a": -78.2, "field along c": 40.6, "mean": -38.6}}, "HSE06": {"equal_mean_free_paths": {"field along a": -37.0, "field along c": 97.8, "mean": 7.96}, "equal_relaxation_times": {"field along a": -90.2, "field along c": 55.1, "mean": -41.8}}, "r²SCAN with spin–orbit coupling": {"equal_mean_free_paths": {"field along a": 9.9, "field along c": 82.4, "mean": 34.1}, "equal_relaxation_times": {"field along a": -69.5, "field along c": 70.7, "mean": -22.7}}}, "largest_change_of_a_component_with_finer_meshes_and_sheets_in_r²SCAN": {"equal_mean_free_paths": {"1e-10_m3_C": 0.078, "percent_of_the_largest_component": 0.1}, "equal_relaxation_times": {"1e-10_m3_C": 0.25, "percent_of_the_largest_component": 0.4}}}, "copper_calculated_likewise": {"Hall_coefficient_at_295_K_1e-10_m3_C": {"with_the_phonons'_scattering": {"r²SCAN": -0.399, "PBEsol": -0.389, "RPBE": -0.477}, "equal_mean_free_paths": {"r²SCAN": -0.357, "PBEsol": -0.358, "LAK": -0.35, "HSE06": -0.375}, "equal_relaxation_times": {"r²SCAN": -0.452, "PBEsol": -0.453, "LAK": -0.444, "HSE06": -0.472}}, "transverse_magnetoresistance_at_100_T_nm_percent": {"r²SCAN": 0.027, "PBEsol": 0.027, "LAK": 0.027, "HSE06": 0.028}}, "structure_in_r²SCAN": {"conventional_cell": {"lengths_A": [3.8345, 3.8345, 8.5786], "angles_deg": [90.0, 90.0, 90.0]}, "primitive_vectors_A": [[-1.9173, 1.9173, 4.2893], [1.9173, -1.9173, 4.2893], [1.9173, 1.9173, -4.2893]], "fractional_sites": [["Al", 0.5, 0.5, 0.0], ["Al", 0.25, 0.75, 0.5], ["Al", 0.75, 0.25, 0.5], ["Nb", 0.0, 0.0, 0.0]]}, "notes_on_the_results": {"doubts": ["The mean Hall coefficient's sign depends on the scattering: r²SCAN's for equal paths is the opposite of that for equal times and the phonons' own scattering in r²SCAN, and so may be wrong."]}, "run_times": ["r²SCAN relaxation of the crystal, with a search for lower electronic states, in our DFT code (4 atoms): 173 s on 16 vCPUs (AMD EPYC).", "r²SCAN Fermi sheets at 295 K, with their orbits in a magnetic field, in our DFT code, in which at least one calculation stopped for want of memory: 94 s on 16 vCPUs (Intel Xeon).", "r²SCAN Fermi sheets at 295 K, with their orbits in a magnetic field, in our DFT code (4 atoms): 30 s on 16 vCPUs (Intel Xeon).", "r²SCAN Fermi sheets at 0 K, with their orbits in a magnetic field, in our DFT code, 2 runs (4 atoms): 14 to 44 s each on 16 vCPUs (Intel Xeon).", "PBEsol Fermi sheets at 295 K, with their orbits in a magnetic field, in our DFT code, in which at least one calculation stopped for want of memory: 47 s on 16 vCPUs (Intel Xeon).", "PBEsol Fermi sheets at 295 K, with their orbits in a magnetic field, in our DFT code (4 atoms): 25 s on 16 vCPUs (Intel Xeon).", "PBEsol Fermi sheets at 0 K, with their orbits in a magnetic field, in our DFT code (4 atoms): 12 s on 16 vCPUs (Intel Xeon).", "LAK Fermi sheets at 295 K, with their orbits in a magnetic field, in our DFT code (4 atoms): 138 s on 16 vCPUs (AMD EPYC).", "LAK Fermi sheets at 0 K, with their orbits in a magnetic field, in our DFT code (4 atoms): 26 s on 16 vCPUs (AMD EPYC).", "HSE06 Fermi sheets at 295 K, with their orbits in a magnetic field, in our DFT code (4 atoms): 159 s on 16 vCPUs (Intel Xeon).", "HSE06 Fermi sheets at 0 K, with their orbits in a magnetic field, in our DFT code (4 atoms): 23 s on 16 vCPUs (Intel Xeon).", "r²SCAN with spin–orbit coupling Fermi sheets at 295 K, with their orbits in a magnetic field, in our DFT code (4 atoms): 66 s on 16 vCPUs (AMD EPYC).", "r²SCAN with spin–orbit coupling Fermi sheets at 0 K, with their orbits in a magnetic field, in our DFT code (4 atoms): 27 s on 16 vCPUs (AMD EPYC).", "r²SCAN phonons and their Hall coefficient, in our DFT code (4 atoms): 994 s on 32 vCPUs (Intel Xeon).", "PBEsol relaxation of the crystal, with a search for lower electronic states, in our DFT code (4 atoms): 68 s on 32 vCPUs (AMD EPYC).", "PBEsol phonons and their Hall coefficient, in our DFT code (4 atoms): 692 s on 32 vCPUs (Intel Xeon).", "RPBE relaxation of the crystal, with a search for lower electronic states, in our DFT code (4 atoms): 71 s on 32 vCPUs (AMD EPYC).", "RPBE phonons and their Hall coefficient, in our DFT code (4 atoms): 546 s on 32 vCPUs (AMD EPYC).", "r²SCAN Fermi sheets at 295 K, for the sum over their triangles, in our DFT code (4 atoms): 109 s on 16 vCPUs (Intel Xeon).", "PBEsol Fermi sheets at 295 K, for the sum over their triangles, in our DFT code (4 atoms): 48 s on 16 vCPUs (AMD EPYC)."]}